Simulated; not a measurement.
{"formula": "C18H20N2Se2", "space_group": "P-1", "property": "band gap", "method": {"name": "HSE06, without phonons or spin–orbit coupling, but for the values that name the coupling", "program": "dft", "known_error": ""}, "notes": ["HSE06's band edges were sought on its k-mesh, at points where the ground state's bands lie at or near their edges, and where its own levels pointed to a narrower gap. So a place that symmetry doesn't fix is usually taken from those bands, and is only rough.", "Coordinates of k are in the reciprocal axes of the conventional cell."], "structure": {"cell": {"a": 4.8, "b": 7.13, "c": 12.15, "alpha": 77.32, "beta": 89.15, "gamma": 82.04}, "sites": [["C", "2i", 0.0009, 0.3157, 0.1923], ["C", "2i", 0.1054, 0.8237, 0.7223], ["C", "2i", 0.1198, 0.4895, 0.8243], ["C", "2i", 0.1621, 0.1925, 0.565], ["C", "2i", 0.228, 0.268, 0.1186], ["C", "2i", 0.3298, 0.7631, 0.6582], ["C", "2i", 0.3448, 0.431, 0.7614], ["C", "2i", 0.4491, 0.5696, 0.678], ["C", "2i", 0.4505, 0.9376, 0.9621], ["H", "2i", 0.0305, 0.3829, 0.8879], ["H", "2i", 0.0759, 0.3457, 0.5419], ["H", "2i", 0.1344, 0.1252, 0.4943], ["H", "2i", 0.2584, 0.0154, 0.9165], ["H", "2i", 0.3014, 0.3925, 0.0606], ["H", "2i", 0.3834, 0.1784, 0.5887], ["H", "2i", 0.4165, 0.867, 0.593], ["H", "2i", 0.3738, 0.4723, 0.3722], ["H", "2i", 0.436, 0.2797, 0.7762], ["H", "2i", 0.3979, 0.8009, 0.0148], ["N", "2i", 0.3348, 0.0942, 0.1188], ["Se", "2i", 0.0588, 0.9112, 0.3047]], "relaxed_in": "r²SCAN+rVV10", "starting_structure": "a measured one from the Crystallography Open Database"}, "values": {"band_gap_eV": 3.06, "gap_type": "indirect, but nearly direct", "valence_top_at": "zone-boundary point k = (0.5, 0, −0.5)", "conduction_bottom_at": "near k = (0.39, 0.09, 0.04)", "least_direct_gap_eV": 3.08, "least_direct_gap_at": "zone-boundary point k = (0.5, 0, −0.5)", "band_gap_with_spin_orbit_eV": 3.06}, "ground_state": {"method": "r²SCAN+rVV10", "program": "dft", "energy_above_hull_meV_per_atom": 190, "band_gap_eV": 2.36, "magnetic_order": "none"}, "notes_on_the_results": {"notes": ["Spin–orbit coupling doesn't change the gap in r²SCAN on this structure, and so is taken not to change HSE06's.", "The remaining notes are on the crystal's structure and ground state.", "Its volume ends 7% smaller than in the measured structure from which it began. The calculation leaves out thermal and zero-point expansion."]}, "run_times": {"this_property": ["HSE06 single point with band energies (42 atoms, 30 k-points, bands at 8 k-points): 33 s on 32 vCPUs (AMD EPYC).", "r²SCAN single point, 2 runs (42 atoms): 6 s (24 k-points) and 17 s (120 k-points) on 16 vCPUs (AMD EPYC).", "r²SCAN single point with band energies, 3 runs (42 atoms, 24 k-points): from 12 s (bands at 48 k-points) to 17 s (bands at 109 k-points) on 16 vCPUs (AMD EPYC), summing to 44 s.", "r²SCAN+SOC single point with band energies (42 atoms, 24 k-points, with a search for the band edges over many further k-points): 20 s on 16 vCPUs (AMD EPYC).", "Together these used 41 vCPU-minutes.", "Of these, the runs added for a study of the band edges with spin–orbit coupling (methods run: r²SCAN, r²SCAN+SOC) used 23 vCPU-minutes.", "A calculation may also rest on runs that weren't added for it."]}}